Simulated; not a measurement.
{"formula": "Ba2La4Sb3O2", "space_group": "I4/mmm", "property": "orbital make-up of the electronic states", "method": {"name": "r²SCAN+rVV10, with Löwdin's projections of the states", "program": "our DFT code", "known_error": "In our tests on 61 crystals, our DFT code and VASP agreed within 0.05 eV on a centre and 1 point on a share nine times in ten, but another choice of orbitals often changes a share by 10 to 60% of itself, and typically moves a centre by 0.1 eV, or by 0.3 for an early metal's d and 0.7 for a metal's p."}, "notes": ["Our DFT code projects the states on free atoms' orbitals, made orthogonal by Löwdin's method, and our own script averages over energy, so counts and shares are approximate.", "A shell's centre is the mean energy of the middle 80% of its filled states, over all its element's atoms, and its marks are the means around their 10% and 90% points. Its count includes its share of the bonds, so a formally empty shell has one too.", "What a shell has below the lowest energy that is counted, as in the 2s bands of N, O and F, is left out, so its count can be short.", "Energies are from the Fermi level, and states are counted down to −12 eV, or −17 for Ba 5p and Sb 5s. A shell may have gaps between its marks, so its centre is a mean and needn't be a level. Weight in a distant band can pull a mark far out, and the centre too.", "Densities of states are of both spins, and are converged to about 5%, except beside narrow peaks and in dips. Those at the Fermi level are averaged over about 0.1 eV, so beside a steep edge they take in its tail.", "The rest of the states lies in shells that aren't named, such as most elements' outer s, or in no orbital, as between the atoms. Most metals' empty p shells aren't projected on, so their neighbours' counts and shares take in part of that weight.", "The empty d shell of Ba is projected on for the shares, and not for the counts.", "The d shells of Ba and La are wide enough to take in part of the neighbours' states, so their weight in the filled states and at the Fermi level can be too high.", "The f shell of La is empty in the free atom, so its count is mixed in from other states, and its weight in the filled states and at the Fermi level depends much on the projection.", "These states are calculated without spin–orbit coupling, which would split Ba 5p and Sb 5p."], "values": {"filled_shells": {"Ba 5p": {"electrons_per_atom": 5.9, "centre_eV": -14.34, "lower_mark_eV": -14.5, "upper_mark_eV": -14.2}, "La 5d": {"electrons_per_atom": 1.9, "centre_eV": -2.66, "lower_mark_eV": -6.7, "upper_mark_eV": -0.2}, "La 4f": {"electrons_per_atom": 0.2, "centre_eV": -2.71, "lower_mark_eV": -5.2, "upper_mark_eV": -0.2}, "Sb 5s": {"electrons_per_atom": 1.6, "centre_eV": -9.24, "lower_mark_eV": -9.6, "upper_mark_eV": -8.9}, "Sb 5p": {"electrons_per_atom": 4.1, "centre_eV": -2.45, "lower_mark_eV": -3.3, "upper_mark_eV": -1.8}, "O 2p": {"electrons_per_atom": 4.8, "centre_eV": -4.79, "lower_mark_eV": -5.5, "upper_mark_eV": -4.1}}, "states_at_the_fermi_level_per_eV_per_atom": 0.35, "mean_states_per_eV_per_atom_in_ranges_from_the_fermi_level": {"−1.5 to 0 eV": 0.19, "−0.3 to 0 eV": 0.41, "0 to 0.3 eV": 0.27, "0 to 1.5 eV": 0.88}, "shares_at_the_fermi_level_percent": {"La 5d": 69, "Ba 5d": 13, "La 4f": 8, "O 2p": 3, "Sb 5p": 2, "the rest": 5}, "states_at_the_fermi_level_per_eV_per_atom_of_its_element": {"Ba 5d": 0.25, "La 5d": 0.66, "La 4f": 0.077, "Sb 5s": 0.001, "Sb 5p": 0.031, "O 2p": 0.055}}, "structure": {"cell": {"a": 4.951, "c": 27.175}, "sites": [["Ba", "4e", 0, 0, 0.3038], ["La", "8g", 0, 0.5, 0.0792], ["Sb", "2a", 0, 0, 0], ["Sb", "4e", 0, 0, 0.1681], ["O", "4e", 0, 0, 0.405]], "relaxed_in": "r²SCAN+rVV10", "starting_structure": "a calculated one from the Alexandria database"}, "ground_state": {"method": "r²SCAN+rVV10", "program": "our DFT code", "energy_above_hull_meV_per_atom": 30, "magnetic_order": "none"}, "notes_on_the_results": {"notes": ["Within 1.5 eV of the Fermi level the density of states, per eV and atom and averaged over about 0.1 eV, is highest (1.83) at the upper end of that range. Unaveraged, it is under 0.002, as in a gap or a very light band, from about −1.26 to −1.01 eV."]}, "run_times": {"this_property": ["Our DFT code, r²SCAN+rVV10 single point with density of states, 2 runs (11 atoms, 7×7×7 k-mesh, 14×14×14 k-mesh for the density of states): 43 to 52 s each on 16 vCPUs (AMD EPYC).", "Of these, the runs added for the analysis of the shells (methods run: r²SCAN+rVV10) used 11 vCPU-minutes.", "Of these, the runs added for the analysis of the Fermi level (methods run: r²SCAN+rVV10) used 14 vCPU-minutes.", "A calculation may also rest on runs that weren't added for it."]}}